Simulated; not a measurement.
{"formula": "HfTe4", "space_group": "P4/mcc", "property": "relaxed structure and formation energy", "method": {"name": "r²SCAN+rVV10", "program": "dft", "known_error": "On compounds with a large volume per atom in our tests, it missed measured formation enthalpies by 0.06 eV per atom and volumes by 1.7% on average. Its competing phases and elements may have used any of our builds. Put on one zero, their energies agreed within 0.13 meV per atom in nine of ten, but about one magnetic run in fifty ended in another state."}, "notes": ["A learned potential took the relaxation's first steps, and DFT finished it. No distortion of lower symmetry was looked for, except any that an order of spins or orbitals brings, so the crystal may be unstable against one.", "The values with spin–orbit coupling rest on a further run, with no atom moved. All the others leave it out.", "The hull is built from a list of measured and predicted phases of these elements, in the same method. Most of those were relaxed by a learned potential and then loosely by DFT, which in a few left the potential's cell as it was.", "In our tests the cohesive energies of 22 transition metals missed by 0.4 eV per atom on average, and a compound carries its elements' errors in proportion.", "The states at the Fermi level are averaged over about 0.1 eV.", "The formation energy is relative to hcp Hf and trigonal Te.", "Our list of phases has no other structure of this formula, so none was compared."], "values": {"formation_energy_eV_per_atom": -0.579, "energy_above_hull_meV_per_atom": 20, "cohesive_energy_eV_per_atom": 3.92, "band_gap_eV": 0.0, "states_at_fermi_level_per_eV_per_atom": 0.2, "unenhanced_sommerfeld_coefficient_mJ_per_K2_per_mol_of_atoms": 0.46, "density_g_per_cm3": 7.31, "volume_Å3_per_atom": 31.3, "magnetic_order": "none", "formation_energy_with_spin_orbit_eV_per_atom": -0.575, "band_gap_with_spin_orbit_eV": 0.0, "states_at_fermi_level_with_spin_orbit_per_eV_per_atom": 0.21, "dimensions_of_bonding": 3, "is_polar": false, "nearest_neighbours_Å": {"Te–Te": 2.88, "Hf–Te": 2.98}, "neighbours": {"Hf": "8 Te at 2.98 Å and 2 Hf at 3.62 Å [HfTe₈ square antiprism]", "Te": "3 Te (1 at 2.88 and 2 at 3.34 Å) and 2 Hf at 2.98 Å"}, "lowest_mixture_of_other_formulas": [{"formula": "HfTe5", "space_group": "Cmcm", "share_of_atoms": 0.8, "formation_energy_eV_per_atom": -0.503, "structure_is_from": "the Materials Project"}, {"formula": "HfTe2", "space_group": "P-3m1", "share_of_atoms": 0.2, "formation_energy_eV_per_atom": -0.981, "structure_is_from": "the Materials Project"}], "energy_above_that_mixture_meV_per_atom": 20}, "structure": {"cell": {"a": 6.577, "c": 7.235}, "sites": [["Hf", "2a", 0, 0, 0.25], ["Te", "8m", 0.1396, 0.331, 0]], "relaxed_in": "r²SCAN+rVV10", "before_relaxation": {"source": "a calculated one, made by putting other elements into a structure from the Materials Project or the Crystallography Open Database and relaxing it with the learned potential PET-OMat", "space_group": "P4/mcc", "cell": {"a": 6.666, "c": 7.453}, "sites": [["Hf", "2a", 0, 0, 0.25], ["Te", "8m", 0.1335, 0.3234, 0]]}}, "notes_on_the_results": {"notes": ["Through its 8 Te, Hf shares faces with 2 Hf.", "The relaxed crystal is itself among the listed phases, one from Alexandria.", "No lower state came from starting with parallel spins.", "Its electrons could fill whole bands, but these overlap the next by at least 0.91 eV."]}, "run_times": {"relaxation_and_ground_state": ["r²SCAN+rVV10 single point, 5 runs (10 atoms): from 6 s (96 k-points, light settings) to 21 s (36 k-points, spin-polarised) on 4 vCPUs, summing to 75 s.", "r²SCAN+rVV10 relaxation (10 atoms, 128 k-points, 6 steps): 44 s on 4 vCPUs (Intel Xeon Platinum 8488C).", "r²SCAN+rVV10 single point with band energies (10 atoms, 150 k-points, bands at 98 k-points): 39 s on 16 vCPUs (Intel Xeon).", "r²SCAN+rVV10 single point with density of states (10 atoms, 64 k-points, 512-point k-mesh for the density of states): 37 s on 4 vCPUs (Intel Xeon Platinum 8259CL).", "r²SCAN+rVV10+SOC single point with density of states (10 atoms, 64 k-points, 512-point k-mesh for the density of states): 3 s on one H100 GPU.", "Together these used 21 vCPU-minutes and 3 s of an H100."]}}